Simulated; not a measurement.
{"formula": "Ta5Si3", "space_group": "I4/mcm", "property": "electron–phonon coupling and superconductivity", "method": {"name": "Harmonic phonons and their coupling to the electrons by linear response in PBEsol, with spin–orbit coupling, and then the isotropic Eliashberg equations, with an assumed μ* of 0.13, the conventional value (arXiv:cond-mat/9604124), which we take at the phonons' root mean square energy", "program": "dft", "known_error": "In our tests on 11 heavy superconductors it gave 0.4 to 3.4 times the measured transition temperatures, and typically 0.8 times."}, "notes": ["The mesh of phonons stands for a supercell 15 Å wide. The electrons' smearing of 0.4 eV, with which the phonons were calculated, can hide a weak charge-density wave. For the sums over the Fermi surface, the phonons and their coupling were interpolated onto a much denser mesh.", "A transition temperature of zero means that none was found down to 0.1 K.", "It's in PBEsol since we don't run r²SCAN's linear response with spin–orbit coupling.", "The remaining notes are on the crystal's structure and ground state.", "A real form can lie above another if it is made at high pressure or temperature. DFT can also misrank two forms, as r²SCAN puts rutile above anatase, and hcp Co above bcc."], "caution": "Some of these results are doubtful; see the notes after them.", "values": {"electron_phonon_coupling_lambda": 0.34, "lambda_by_the_element_that_moves": {"Ta": 0.27, "Si": 0.06}, "three_lowest_branches_share_of_lambda_percent": 14, "most_strongly_coupled_share_of_the_zone_that_gives_half_of_lambda_percent": 45, "superconducting_temperature_K": 0.0, "superconducting_temperature_at_other_mu_star_K": {"0.10": 0.23, "0.16": 0}, "superconducting_temperature_anisotropic_K": 0.0, "sommerfeld_coefficient_with_phonon_enhancement_mJ_per_K2_per_mol_of_formula_units": 9.6, "states_of_both_spins_at_fermi_level_per_eV_per_atom": 0.38, "plasma_energy_eV": 2.0, "root_mean_square_fermi_speed_1e6_m_per_s": 0.25, "coupling_weighted_logarithmic_mean_phonon_energy_meV": 17, "coupling_weighted_root_mean_square_phonon_energy_meV": 21, "lambda_times_mean_square_phonon_energy_meV2": 150, "phonon_energy_below_which_half_of_lambda_lies_meV": 16, "highest_phonon_energy_meV": 52}, "structure": {"cell": {"a": 9.957, "c": 5.094}, "sites": [["Ta", "4b", 0, 0.5, 0.25], ["Ta", "16k", 0.0751, 0.2198, 0], ["Si", "4a", 0, 0, 0.25], ["Si", "8h", 0.1653, 0.6653, 0]], "relaxed_in": "r²SCAN", "starting_structure": "a measured one from the Crystallography Open Database"}, "ground_state": {"method": "r²SCAN", "program": "dft", "energy_above_hull_meV_per_atom": 53, "magnetic_order": "none"}, "notes_on_the_results": {"notes": ["The values aren't for the structure given, but for the one to which it relaxes again in PBEsol without spin–orbit coupling, where its volume is 1.2% smaller.", "The density of states is averaged over much less than 0.1 eV, and a mean over that range differs from it.", "With an eighth of the points on the mesh for the Fermi surface, λ comes out within 1%. The full mesh's density of states is within 3% of the converged one. The phonons' own mesh wasn't refined. The phonons were calculated directly at none of the wavevectors that would double the primitive cell, so an instability there could be missed.", "The remaining notes are on the crystal's structure and ground state.", "The crystal lies 53 meV per atom above another structure of this formula, a measured one (COD 1528331) in space group I4/mcm too but with its atoms arranged differently.", "Spin–orbit coupling takes the ground state's density of states at the Fermi level from 0.42 to 0.33 per eV per atom."]}, "run_times": {"this_property": ["PBEsol single point, 2 runs (16 atoms): 10 s (45 k-points) and 33 s (360 k-points) on 4 vCPUs (Intel Xeon).", "PBEsol relaxation (16 atoms, 160 k-points, 6 steps): 9 s on 16 vCPUs (AMD EPYC).", "PBEsol+SOC DFPT electron–phonon coupling with its ground state, Boltzmann resistivity and Eliashberg equations (16 atoms, 6×6×6 k-mesh, 3×3×3 q-mesh, 16×16×16 fine k- and q-mesh): 3.1 h on 60 vCPUs (Intel Xeon).", "Together these used 185 vCPU-hours."]}}